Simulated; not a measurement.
{"material": "amorphous Zr₇₃La₂₇ oxide", "family": "amorphous high-κ oxides", "design": {"base": "Zr", "second": "La", "second_percent": 27, "third": null, "third_percent": 0, "fourth": null, "fourth_percent": 0, "nitrogen": 0}, "nominal_atomic_percent": {"La": 9.42, "O": 65.1, "Zr": 25.48}, "method": "One cell of this glass, which learned potentials quenched from the melt and DFT then relaxed. One cell's values scatter about the glass's. Springs kept the hot anions from pairing. So fast a quench leaves more disorder than a real glass has, and the composition may really crystallise or unmix. VASP then calculated the cells in r²SCAN+rVV10 at one k-point, without spin. A cell counts as relaxed if no force is over 0.15 eV/Å. A learned potential proposes how the ions follow a strain or a field, and directions in which it slides are pinned. That can leave one cell's modulus a fifth too high. The moduli are Voigt's averages, an upper bound. Neighbours are counted within 1.32 times the cation's usual distance to its three nearest anions, and their means are over the cations. The mean bond length averages each kind of bond's median. The formation energy is from the elements' crystals and molecules, whose runs had their own cutoff and k-meshes, with no correction. The electrons' responses are plain r²SCAN's. The spectrum is of independent electrons on a finer mesh, with the empty bands raised by HSE06's shift. Tauc's line is fitted where α is 30,000 to 200,000 per cm, and no gap is given where it ends well below the cells' lowest transitions. The index is at 633 nm, from ε∞ in a finite field, with that spectrum's dispersion.", "check_against_measurements": {"summary": "Against measurements on dense films and bulk glasses of oxides and oxynitrides, this method's mean error, and its root-mean-square error in a change, were: density 1% low and 5% (45 cases); Young's modulus 18% low and 21% (29 cases); index 1% high and 3% (34 cases); dielectric constant κ 3% low and 37% (76 cases); Tauc gap 13% low and 23% (31 cases, and 1 with no value). Over amorphous materials of all sorts, they were 1% high and 2% for 50 bond lengths, and 1% high and 13% for 53 coordination numbers. No formation energy or thermal conductivity was compared.", "properties": {"density": {"bar": "met", "least_change_taken_as_resolved": "12%"}, "Young's modulus": {"bar": "missed, with an error in a change of 21% (23% among films), against a bar of 11% and 64% for predicting no change", "least_change_taken_as_resolved": "26%"}, "refractive index": {"bar": "missed, with an error in a change of 4.1% among films, against a bar of 3.5% and 19% for predicting no change", "least_change_taken_as_resolved": "7%"}, "dielectric constant κ": {"bar": "missed, with an error in a change of 37% (45% among films), against a bar of 15% and 90% for predicting no change", "least_change_taken_as_resolved": "57%"}, "Tauc gap": {"bar": "missed, with an error in a change of 23%, against a bar of 9% and 39% for predicting no change", "least_change_taken_as_resolved": "26%"}, "mean bond length": {"bar": "missed, with an error in a change of 2.7% among films, against a bar of 2% and 22% for predicting no change", "least_change_taken_as_resolved": "4%"}, "mean coordination number": {"bar": "missed, with an error in a change of 13% (15% among films), against a bar of 10% and 69% for predicting no change", "least_change_taken_as_resolved": "17%"}}}, "known_limit": "In the comparison with measurements, five of nine films with much La or Zr had a calculated κ of 1.6 to 1.8 times the measured one, though two of LaLuO₃ had a third too little. So a rise in κ that comes from adding either may not be real.", "atoms_in_the_cell": {"La": 10, "O": 67, "Zr": 26}, "density_g_per_cm3": 5.683, "youngs_modulus_gpa": 115.362, "mean_coordination": 6.583, "mean_bond_length_angstrom": 2.23, "formation_energy_ev_per_atom": -3.698, "static_dielectric_constant": 24.079, "refractive_index": 2.14, "tauc_gap_ev": 5.182, "bulk_modulus_gpa": 126.811, "shear_modulus_gpa": 42.778, "electronic_dielectric_constant": 4.428, "hse06_gap_between_levels_at_gamma_ev": 4.795, "failures": [], "structure_from_the_learned_potential": {"cubic_cell_side_angstrom": 11.242, "positions_angstrom": {"La": [[6.066, 7.71, 8.357], [10.417, 9.797, 1.134], [6.473, 10.094, 4.6], [6.574, 9.708, 0.349], [2.768, 4.522, 2.746], [8.729, 1.689, 3.488], [8.73, 7.214, 3.491], [2.554, 10.061, 10.394], [6.234, 4.339, 2.585], [8.477, 10.572, 8.168]], "O": [[6.718, 0.295, 6.769], [7.069, 7.676, 10.443], [11.076, 3.54, 6.264], [2.923, 4.189, 8.275], [4.88, 2.497, 1.762], [8.702, 10.557, 4.093], [7.946, 2.743, 5.695], [3.748, 8.578, 8.831], [0.118, 5.095, 10.884], [8.13, 3.099, 1.668], [3.669, 8.451, 4.189], [4.753, 2.919, 4.394], [4.462, 0.355, 5.17], [1.409, 3.091, 0.834], [10.47, 0.68, 7.8], [3.234, 0.625, 1.044], [6.391, 10.011, 9.053], [1.877, 8.823, 6.463], [6.77, 0.93, 0.145], [4.684, 1.833, 7.65], [6.082, 3.886, 7.032], [6.505, 1.187, 3.874], [10.11, 2.459, 0.193], [3.523, 4.745, 0.406], [9.582, 6.554, 9.201], [10.235, 1.333, 5.239], [1.366, 0.522, 9.05], [4.582, 5.574, 3.855], [5.04, 5.795, 9.44], [5.195, 10.369, 2.467], [8.573, 4.638, 10.652], [7.796, 5.007, 4.14], [9.037, 4.417, 7.522], [0.848, 8.941, 8.821], [0.565, 6.138, 7.58], [10.688, 8.711, 3.391], [3.075, 6.967, 1.731], [2.705, 10.659, 3.32], [6.082, 3.125, 10.216], [2.228, 6.511, 10.181], [4.33, 0.168, 9.778], [6.485, 7.829, 4.115], [6.027, 6.097, 1.183], [8.291, 8.395, 7.767], [9.208, 6.573, 5.851], [10.597, 7.726, 0.165], [4.435, 8.711, 0.391], [10.411, 9.445, 6.525], [4.965, 9.257, 6.443], [6.289, 6.398, 6.447], [0.712, 5.558, 2.071], [1.618, 8.991, 1.114], [1.142, 11.182, 5.436], [11.102, 0.278, 2.825], [0.539, 3.145, 9.135], [3.434, 2.66, 9.989], [2.356, 2.043, 3.385], [8.353, 8.482, 1.363], [9.054, 2.395, 9.083], [3.153, 6.326, 6.557], [2.939, 11.057, 7.348], [1.62, 4.392, 4.694], [10.918, 3.002, 3.064], [2.089, 2.508, 6.437], [9.193, 5.756, 1.707], [9.41, 11.002, 10.313], [0.618, 0.203, 0.158]], "Zr": [[1.144, 6.941, 0.676], [5.008, 3.956, 8.716], [10.038, 4.546, 9.298], [2.275, 7.535, 8.023], [1.366, 1.272, 1.714], [1.718, 4.711, 6.611], [7.711, 5.012, 6.09], [3.03, 10.113, 5.309], [5.84, 2.113, 5.796], [4.492, 6.545, 0.134], [0.794, 2.317, 4.8], [7.987, 2.558, 10.978], [4.328, 1.078, 3.169], [8.709, 6.823, 11.206], [10.013, 7.477, 7.369], [0.817, 10.444, 7.439], [10.648, 10.305, 4.505], [10.497, 4.17, 1.449], [2.689, 1.836, 8.173], [4.865, 6.999, 5.078], [9.588, 2.441, 6.913], [10.809, 1.232, 9.905], [5.026, 10.868, 7.831], [3.455, 9.04, 2.241], [4.8, 1.642, 11.167], [2.019, 4.261, 10.365]]}}, "structure_relaxed_by_dft": {"cubic_cell_side_angstrom": 11.219, "positions_angstrom": {"La": [[6.059, 7.727, 8.344], [10.375, 9.77, 1.157], [6.466, 10.06, 4.578], [6.562, 9.71, 0.392], [2.828, 4.49, 2.729], [8.731, 1.664, 3.513], [8.744, 7.194, 3.508], [2.543, 10.008, 10.343], [6.329, 4.281, 2.582], [8.409, 10.629, 8.232]], "O": [[6.72, 0.286, 6.75], [6.928, 7.624, 10.481], [11.048, 3.554, 6.158], [2.918, 4.194, 8.235], [4.818, 2.547, 1.759], [8.688, 10.503, 3.996], [7.969, 2.728, 5.703], [3.74, 8.595, 8.787], [0.138, 5.12, 10.862], [8.207, 2.964, 1.621], [3.709, 8.434, 4.169], [4.76, 2.921, 4.404], [4.469, 0.349, 5.179], [1.404, 3.057, 0.814], [10.441, 0.654, 7.824], [3.246, 0.57, 1.027], [6.316, 10.043, 9.074], [1.877, 8.794, 6.428], [6.658, 0.908, 0.146], [4.678, 1.851, 7.6], [6.113, 3.882, 7.02], [6.495, 1.202, 3.846], [10.096, 2.759, 11.142], [3.465, 4.803, 0.372], [9.546, 6.504, 9.255], [10.237, 1.279, 5.264], [1.354, 0.495, 9.038], [4.651, 5.558, 3.802], [5.024, 5.798, 9.401], [5.202, 10.35, 2.475], [8.355, 4.641, 10.582], [7.848, 4.961, 4.167], [9.085, 4.404, 7.537], [0.782, 8.883, 8.758], [0.585, 6.147, 7.543], [10.682, 8.662, 3.393], [3.094, 6.976, 1.715], [2.7, 10.641, 3.309], [6.042, 3.095, 10.176], [2.215, 6.56, 10.109], [4.191, 0.273, 9.658], [6.532, 7.803, 4.145], [6.036, 6.019, 1.185], [8.322, 8.431, 7.922], [9.166, 6.629, 5.923], [10.542, 7.682, 0.22], [4.421, 8.72, 0.375], [10.372, 9.444, 6.496], [4.977, 9.22, 6.426], [6.291, 6.381, 6.461], [0.731, 5.551, 2.079], [1.601, 8.989, 1.099], [1.148, 11.147, 5.406], [11.107, 0.255, 2.83], [0.538, 3.132, 9.035], [3.421, 2.715, 9.974], [2.397, 2.021, 3.378], [8.308, 8.461, 1.374], [8.939, 2.325, 8.995], [3.183, 6.308, 6.518], [2.914, 11.021, 7.309], [1.69, 4.315, 4.675], [10.945, 2.928, 3.029], [2.041, 2.45, 6.468], [9.142, 5.684, 1.706], [9.272, 11.156, 10.43], [0.563, 0.242, 0.164]], "Zr": [[1.143, 6.928, 0.662], [4.998, 3.963, 8.67], [9.956, 4.469, 9.383], [2.287, 7.486, 7.977], [1.393, 1.238, 1.727], [1.676, 4.654, 6.591], [7.749, 5.017, 6.119], [3.027, 10.081, 5.29], [5.862, 2.118, 5.802], [4.538, 6.566, 0.115], [0.834, 2.257, 4.793], [7.928, 2.507, 10.891], [4.355, 1.084, 3.179], [8.607, 6.768, 11.209], [10.026, 7.49, 7.463], [0.811, 10.424, 7.413], [10.622, 10.255, 4.514], [10.528, 4.153, 1.472], [2.695, 1.81, 8.21], [4.866, 6.953, 5.079], [9.601, 2.437, 6.902], [10.789, 1.267, 9.879], [4.988, 10.851, 7.78], [3.443, 9.03, 2.224], [4.743, 1.647, 11.144], [2.007, 4.289, 10.305]]}}, "run_times": ["melt and quench on the learned potential PET-MAD-S 1.6 (with VASP's single points, to correct its pressure), 6 runs (98 to 103 atoms): 4,768 to 8,440 s each on 4 vCPUs (AMD EPYC, Intel Xeon).", "r²SCAN+rVV10 relaxation in VASP, 6 runs (98 to 103 atoms): 435 to 1,956 s each on 16 vCPUs (AMD EPYC, Intel Xeon).", "r²SCAN response to a field in VASP, 4 runs (98 to 103 atoms): 1,866 to 3,493 s each on 16 vCPUs (AMD EPYC, Intel Xeon).", "r²SCAN+rVV10 force constants in VASP, 4 runs (98 to 103 atoms): 763 to 2,408 s each on 16 vCPUs (AMD EPYC, Intel Xeon).", "r²SCAN+rVV10 elastic constants in VASP, 6 runs (98 to 103 atoms): 1,542 to 2,430 s each on 16 vCPUs (AMD EPYC).", "HSE06 levels in VASP, 4 runs (98 to 103 atoms): 338 to 695 s each on 16 vCPUs (AMD EPYC).", "r²SCAN optical spectrum in VASP, 4 runs (98 to 103 atoms): 948 to 1,513 s each on 16 vCPUs (AMD EPYC, Intel Xeon)."]}